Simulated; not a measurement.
{"formula": "V6Ga2C", "space_group": "I4/mmm", "property": "plasma frequency and Fermi velocity", "method": {"name": "r²SCAN", "program": "The DFT code and BoltzTraP2 26.3.1", "known_error": "In our tests on 28 metals, its plasma frequencies missed the measured ones by 13% in the median and were mostly too high, most of all in the magnets Fe and FeSn, at 1.7 and 2.6 times the measured."}, "notes": ["BoltzTraP2 interpolated the bands from 4069 irreducible k-points. The sums over the Fermi surface are at 300 K, without spin–orbit coupling. The plasma frequency is Drude's, unscreened. All electrons are taken to have one mean free path λ, which isn't calculated. Correlations that make electrons heavier are left out.", "These are the figures of the magnetic order that is given, and can change much with that order."], "caution": "The crystal's structure or ground state is in some doubt; see the notes after the results.", "values": {"plasma_frequency_eV": 2.15, "rms_fermi_velocity_1e5_m_per_s": 2.45, "resistivity_times_mean_free_path_1e-16_ohm_m2": 30.4, "lowest_plasma_frequency_eV": 1.99, "highest_plasma_frequency_eV": 2.22, "resistivity_times_mean_free_path_along_best_axis_1e-16_ohm_m2": 28.4, "resistivity_times_mean_free_path_along_worst_axis_1e-16_ohm_m2": 35.2}, "structure": {"cell": {"a": 5.741, "c": 6.994}, "sites": [["V", "4e", 0, 0, 0.2824], ["V", "8h", 0.2516, 0.2516, 0], ["Ga", "4d", 0, 0.5, 0.25], ["C", "2a", 0, 0, 0]], "relaxed_in": "r²SCAN", "starting_structure": "a calculated one from the Alexandria database"}, "ground_state": {"method": "r²SCAN", "program": "dft", "energy_above_hull_meV_per_atom": 61, "magnetic_order": "antiferromagnetic"}, "notes_on_the_results": {"notes": ["The plasma frequency is 2.22 eV in the ab plane and 1.99 along c, with a root mean square of 2.15.", "The resistivity times λ is 28.4 × 10⁻¹⁶ Ω m² in the ab plane and 35.2 along c, with a harmonic mean of 30.4.", "The remaining notes are on the crystal's structure and ground state.", "The crystal's relaxation began in space group Immm with 9 atoms in the primitive cell, and ended within 0.03 Å of the higher symmetry of space group I4/mmm.", "DFT often gives a metal weak moments that the real one lacks, so this one's may not be real."]}, "run_times": {"this_property": ["r²SCAN single point with band energies, 12 runs (9 atoms, 9×9×9 k-mesh, spin-polarised): from 18 s (bands at 205 k-points) to 38 s (bands at 814 k-points) on 16 vCPUs (AMD EPYC), summing to 5.8 min.", "BoltzTraP2, band interpolation and Boltzmann transport, 3 runs (9 atoms, 14 bands): from 6 s (205 irreducible k-points) to 13 s (1,305 irreducible k-points) on 4 vCPUs (AMD EPYC), summing to 25 s.", "BoltzTraP2, band interpolation and Boltzmann transport (9 atoms, 14 bands, 4,069 irreducible k-points): 53 s on 32 vCPUs (AMD EPYC).", "Together these used 2.1 vCPU-hours."]}}